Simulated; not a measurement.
{"formula": "Zr3AlC2", "space_group": "P6_3/mmc", "property": "surface energy and work function", "of": {"face": "(0 0 0 1)", "terminations": ["Al, with Zr at 2.38 Å beneath it as cut", "Zr, with C at 1.18 Å beneath it as cut"]}, "method": {"name": "r²SCAN on a slab", "program": "dft", "known_error": "In our r²SCAN tests, work functions were 0.2 eV too low on average and up to 0.7 (37 faces of 16 crystals), and five elements' mean surface energies within 21% of measurement; compounds' are untested."}, "notes": ["The surface stress is rough: in our test on one face of a metal, it went from 0.8 to 1.9 N/m with the mesh and the thickness.", "The cut breaks 31.1 Zr–Al (3.07 Å) bonds per nm², for the two new faces together.", "The slab's two sides differ, so its energy and stress are their means, and any pair of numbers is in the order of the terminations.", "The slab is bare and stoichiometric. A learned potential (PET-OMat) chose its cut and starting positions, from which r²SCAN relaxed it, with its middle held. A reconstruction may have been missed, and no other thickness was tried."], "values": {"mean_surface_energy_J_per_m2": 1.91, "work_function_eV": [4.34, 4.54], "mean_tensile_surface_stress_averaged_over_directions_N_per_m": 1.6, "outer_atoms_move_out_from_slab_middle_A": [{"Al": -0.09}, {"Zr": -0.04}]}, "structure": {"cell": {"a": 3.335, "c": 19.937}, "sites": [["Zr", "2a", 0, 0, 0], ["Zr", "4f", "1/3", "2/3", 0.1304], ["Al", "2b", 0, 0, 0.25], ["C", "4f", "1/3", "2/3", 0.5709]], "relaxed_in": "r²SCAN", "starting_structure": "a calculated one from the Open Quantum Materials Database", "slab": {"atoms": 12, "thickness_A": 19.9, "surface_cell": {"a": 3.34, "b": 3.34, "gamma": 120.0}}}, "ground_state": {"method": "r²SCAN", "program": "dft", "energy_above_hull_meV_per_atom": 18, "magnetic_order": "none"}, "run_times": {"this_property": ["The learned potential PET-OMat, first guess at the structure, which DFT may not use (12 atoms): 12 s on 4 vCPUs (AMD EPYC).", "The learned potential PET-OMat, screening and relaxations of candidate slabs, 4 runs: from 86 s (at most 112 atoms, 1 face) to 4.0 min (at most 112 atoms, 13 faces) on 16 vCPUs (AMD EPYC), summing to 9.4 min.", "r²SCAN relaxation in a fixed cell, 4 runs (cell with vacuum): from 10 s (12 atoms, 121 k-points, 4 steps) to 6.6 min (48 atoms, 22 k-points, 7 steps) on 16 vCPUs (AMD EPYC), summing to 16 min.", "r²SCAN single point (12 atoms, 289 k-points, cell with vacuum): 11 s on 4 vCPUs (AMD EPYC).", "r²SCAN single point, 6 runs: from 4 s (12 atoms, 1,156 k-points) to 2.4 min (48 atoms, 51 k-points, cell with vacuum) on 16 vCPUs, summing to 7.0 min.", "Together these used 8.5 vCPU-hours.", "These runs were for 4 cuts of its faces together."]}}